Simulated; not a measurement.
{"material": "amorphous WO₃", "defect": "Zr in place of W", "method": "These results are calculated by density functional theory, in the hybrid HSE06 unless a key names another functional. The film is modelled by 6 periodic cells, with no surface, which were chosen from 7 for a low energy and a wide gap. First the learned potential PET-MAD-S 1.6 quenched them from the melt at about 70 K/ps, with springs to keep hot anions from pairing. r²SCAN then aged each by keeping whichever of over 100 local disturbances lowered it, and r²SCAN+rVV10 relaxed it to zero stress. Plain r²SCAN then relaxed its atoms once more. Each site is a random W atom of a cell. The film only relaxes about the defect, and isn't melted or annealed with it, so an impurity that was there during growth may be bonded otherwise. Our plane-wave PAW DFT code relaxed each charge at fixed volume and spin, first in r²SCAN (500 eV) from distorted starts and from the neighbouring charges' structures, and then in HSE06 (450 eV) from the best of those, at Γ. Spin–orbit coupling and zero-point motion are left out. Charged cells have Kumagai and Oba's correction, and vertical levels that of Gake et al., both in our own code, with the film's dielectric constants from perturbation theory in r²SCAN, at Γ in one to three of its cells. A carrier that is trapped away from the defect gets a point charge of its own, even in a neutral cell. Where such a neutral has one pair and no spin, the defect's point charge is shifted by the dipole of the ions' moves. With a distant carrier the correction is rough, and can be off by more than the error stated below.", "known_error": "In our tests, mostly on vacancies, H and main-group guests in oxides and nitrides, a site's thermodynamic level in HSE06 moved by 0.05 eV in VASP at the same structures (root mean square), by 0.2 in a cell four times as large, and by 0.2 with 60% more starts, which moved a mean of six sites by 0.1. Most hardly moved, and a few by 1 eV or more. Those starts moved HSE06's vertical levels by 0.4 eV, and formation energies in both HSE06 and r²SCAN by 0.2, apart from two sites in Si₃N₄. Where we compared them, HSE06's gaps of such cells lay from about 1.5 eV under measured ones (SiO₂ and AlN) to about 1 over (Nb₂O₅), so whether a level near an edge is in a real film's gap isn't settled.", "check_against_measurements": "In HSE06, eleven vertical levels in amorphous oxides were 0.9 eV from measured absorption, photoemission and detrapping energies (root mean square), which misses our bar of 0.6, though an absorption also has the attraction that these leave out. The error in a change was 1.2 eV, against 2.1 for predicting none. HSE06's thermodynamic levels in two silicate glasses failed against redox potentials in melts: under 80% of pairs were in order, and changes were worse than predicting none. A melt compensates each charge and these cells don't, and the errors follow the defect's charge, by about 1 eV for each unit.", "definitions": "A level is the Fermi level at which two relaxed charges are equal in energy, whatever barrier lies between them. A vertical level keeps the atoms of its first charge, and has no attraction between electron and hole. Each method's edges are its own highest filled and lowest empty levels of the same cell with nothing added. They can be tail states, and they and the film's own traps can lie on the miscoordinated atoms that a fast quench leaves. U is the level at which a charge gains an electron less that at which it loses one. It is given only at sites where every carrier is on or beside the defect, and the spin on the Zr changes in both steps with no bond between anions made or broken, so its mean needn't be the difference of the mean levels. A carrier counts as spread if under about half of it lies in a sphere of 15 atoms' volume. So small a cell can't hold a shallow, hydrogen-like state. A state with no unpaired electron is spin-restricted. Each method has its own state of each charge, which is the lowest that it found before any correction, except that one with a spread carrier has to be 0.7 eV lower to count, and one with a carrier trapped elsewhere 0.5 eV. Charges that weren't tried can be lower, as the film itself can trap further carriers. A bond is any contact within 0.45 Å of the covalent radii's sum that no third atom bridges at over 80°. But two cations, or two anions, that have two N or O neighbours in common count as bonded only if they share a filled orbital near the gap. Formation energies have the Fermi level at the method's own valence edge, and exchange atoms with ω-Zr and bcc W. They leave out what the glass itself gained, where undoing the defect shows a gain. If the Zr held all the change, its formal valence would be the charge plus 6. An atom's spin or share is that in its Voronoi cell. Where a state lists contacts between the film's cations, two that have an N or O neighbour in common appear only if they share a filled orbital near the gap. A real bond can be missing from that list.", "charges_tried": ["0", "−1", "−2", "−3"], "site": "5 of 6", "place_angstrom": [8.65, 2.47, 11.57], "bonds_of_the_W_that_was_there_in_r2scan": "O at 1.69, O at 1.86, O at 1.86, O at 1.91, O at 1.95 Å", "the_host_cells_atoms_by_number_of_bonds_in_r2scan": {"O": {"1": 19, "2": 59, "3": 2, "4": 1}, "W": {"4": 2, "5": 11, "6": 14}}, "structure_before_relaxing_made_from_the_r2scan_host": {"lattice_angstrom": [[13.374, -1.443, -0.63], [-1.447, 11.248, -0.849], [-0.595, -0.816, 14.211]], "positions_angstrom": {"O1": [7.93, -0.95, 10.58], "O2": [1.66, 8.28, 4.82], "O3": [2.89, 4.2, 7.18], "O4": [11.06, 7.32, 10.98], "O5": [3.67, 4.47, -1.03], "O6": [5.8, 1.0, 13.65], "O7": [8.21, 0.71, 8.37], "O8": [-0.3, 8.32, -0.33], "O9": [2.09, 5.77, 5.51], "O10": [-0.54, 13.14, 4.36], "O11": [12.19, 4.43, -0.32], "O12": [3.42, 1.21, 6.12], "O13": [3.46, 5.69, 9.43], "O14": [5.84, 3.75, 13.63], "O15": [7.84, 7.04, 8.69], "O16": [6.9, 5.35, 4.56], "O17": [5.08, 8.54, 5.08], "O18": [1.64, 6.69, -0.65], "O19": [-0.4, 6.8, 5.9], "O20": [3.27, 6.13, 12.15], "O21": [5.88, 5.68, 10.24], "O22": [7.92, 1.1, 1.67], "O23": [0.51, 3.39, 12.7], "O24": [0.62, 9.84, 10.34], "O25": [-3.66, 6.85, 10.05], "O26": [6.2, 7.37, 2.68], "O27": [7.21, 4.53, 8.21], "O28": [2.78, 0.08, 9.19], "O29": [3.03, 1.44, 2.77], "O30": [1.18, 8.39, 12.4], "O31": [1.45, 4.8, 10.67], "O32": [3.33, 8.43, 0.15], "O33": [3.04, 2.9, 9.39], "O34": [4.44, 5.93, 4.45], "O35": [-1.07, 6.34, 11.54], "O36": [5.82, 9.74, 0.2], "O37": [1.35, 10.52, 0.43], "O38": [5.23, 7.59, 11.85], "O39": [3.17, 3.33, 4.43], "O40": [10.3, -0.29, 13.79], "O41": [6.89, 9.04, 7.17], "O42": [3.28, 7.71, 6.97], "O43": [6.28, 10.46, 12.46], "O44": [9.88, 5.69, 12.91], "O45": [1.31, 8.28, 1.88], "O46": [0.8, 8.83, 7.28], "O47": [7.24, 1.49, 10.84], "O48": [0.71, 10.76, 3.5], "O49": [3.08, -0.27, 13.44], "O50": [-1.12, 8.32, 9.1], "O51": [8.71, 9.03, 11.07], "O52": [9.65, 8.48, 6.99], "O53": [9.69, 0.83, 11.44], "O54": [10.35, 3.34, 11.51], "O55": [5.14, 7.86, 8.94], "O56": [5.92, 6.74, 6.68], "O57": [3.69, 9.47, 12.51], "O58": [5.3, 1.23, 9.15], "O59": [9.88, 8.29, 13.41], "O60": [4.44, -0.23, 11.14], "O61": [8.25, 2.56, 13.21], "O62": [5.25, 0.45, 1.33], "O63": [0.55, 3.44, 8.47], "O64": [4.39, 2.77, 0.71], "O65": [1.24, 6.07, 7.99], "O66": [1.91, 1.93, 0.27], "O67": [0.2, -0.36, 9.06], "O68": [4.63, 2.32, 11.52], "O69": [2.16, 1.4, 11.48], "O70": [-0.5, 0.79, 12.27], "O71": [8.54, 5.88, 6.47], "O72": [5.73, 7.0, 0.08], "O73": [8.07, 6.54, 11.33], "O74": [2.95, 8.22, 10.38], "O75": [3.34, 9.81, 3.1], "O76": [7.71, 7.84, 4.97], "O77": [8.01, 3.16, 5.9], "O78": [7.95, 3.98, 10.74], "O79": [5.28, 4.11, 6.17], "O80": [11.86, 4.17, 8.28], "O81": [4.6, 10.06, 7.61], "W82": [3.67, 4.66, 5.5], "W83": [4.74, 2.51, 13.33], "W84": [8.14, 7.74, 6.88], "W85": [-2.12, 6.05, 13.2], "W86": [4.94, 8.34, 6.91], "W87": [11.49, 5.44, 9.33], "W88": [2.47, 1.43, 4.72], "W89": [1.18, 7.13, 6.41], "W90": [7.0, 0.33, 0.49], "W91": [0.9, 1.63, 12.73], "W92": [4.37, 6.98, 10.23], "W93": [9.6, 7.51, 11.92], "W94": [9.35, -0.67, 12.45], "W95": [2.31, 9.73, 11.35], "W96": [3.53, 1.15, 1.07], "W97": [1.75, 9.27, 3.33], "W98": [6.15, 7.06, 4.34], "W99": [7.21, 4.58, 6.31], "W100": [3.75, 1.37, 10.01], "W101": [1.88, 4.44, 8.73], "W102": [7.6, 5.56, 9.77], "W103": [1.95, 4.88, 12.42], "W104": [5.0, 8.32, -0.67], "W105": [-0.01, 9.82, 8.62], "W106": [1.42, 8.78, -0.11], "W107": [7.07, 0.12, 9.47], "Zr108": [8.65, 2.47, 11.57]}}, "gap_in_hse06_ev": 3.59, "gap_in_r2scan_ev": 2.62, "levels": [{"charges": "0/−1", "above_valence_edge_in_hse06_ev": 2.85, "below_conduction_edge_in_hse06_ev": 0.74, "above_valence_edge_in_r2scan_ev": 1.96, "notes_on_hse06": ["Here a carrier lies mainly on the film's atoms beyond the defect's first neighbours at charge 0, in a trap that the film has anyway or that the defect made."]}, {"charges": "−1/−2", "above_valence_edge_in_hse06_ev": 1.41, "below_conduction_edge_in_hse06_ev": 2.18, "above_valence_edge_in_r2scan_ev": 0.76, "notes_on_hse06": ["Here the spin changes on the atoms beside the Zr, and hardly on the Zr itself."]}, {"charges": "−2/−3", "above_valence_edge_in_hse06_ev": 3.32, "below_conduction_edge_in_hse06_ev": 0.27, "above_valence_edge_in_r2scan_ev": 2.75, "notes_on_hse06": ["Here a carrier lies mainly on the film's atoms beyond the defect's first neighbours at charge −3, in a trap that the film has anyway or that the defect made."]}, {"charges": "0/−2", "above_valence_edge_in_hse06_ev": 2.13, "below_conduction_edge_in_hse06_ev": 1.46, "above_valence_edge_in_r2scan_ev": 1.36, "notes_on_hse06": ["Here a carrier lies mainly on the film's atoms beyond the defect's first neighbours at charge 0, in a trap that the film has anyway or that the defect made."]}], "vertical_levels": [{"from_charge": "−1", "to_charge": "−2", "above_valence_edge_in_hse06_ev": 3.38, "below_conduction_edge_in_hse06_ev": 0.21}], "gained_by_the_glass_itself_in_hse06_ev": 0.17, "gained_by_the_glass_itself_in_r2scan_ev": 0.01, "states_in_hse06": [{"charge": "0", "unpaired_electrons": 0, "carriers": "some trapped elsewhere in the film", "lowest_of_the_charges_tried_at_fermi_levels": "below 2.13 eV", "formation_energy_in_r2scan_ev": -1.25, "correction_included_in_hse06_ev": 0.18, "bonds_of_the_added_Zr": "O at 1.91, O at 2.00, O at 2.05, O at 2.09, O at 2.15 Å", "new_bonds_between_anions": ["O1–O41 at 1.40 Å"], "trapped_pairs": [{"what": "two holes, in a new bond", "mainly_on": [{"atom": "O1", "from_the_added_atom_angstrom": 3.9, "bonds": "O at 1.40, W at 1.99 Å"}, {"atom": "O41", "from_the_added_atom_angstrom": 5.3, "bonds": "O at 1.40, W at 2.02, W at 2.15 Å"}]}], "other_minima": [{"uncorrected_energy_over_this_in_hse06_ev": 0.59, "unpaired_electrons": 0, "carriers": "on or beside the defect"}, {"uncorrected_energy_over_this_in_hse06_ev": 0.71, "unpaired_electrons": 0, "carriers": "on or beside the defect"}], "unpaired_electrons_tried_in_either_method": [0, 2], "starts": {"HSE06": 5, "r²SCAN": 29}, "largest_force_ev_per_angstrom": 0.031, "relaxed_positions_of_atoms_that_moved_over_0.15_angstrom": {"O1": [8.4, -0.88, 8.6], "O2": [1.44, 8.21, 4.9], "O3": [3.03, 4.23, 7.2], "O4": [10.84, 8.06, 12.3], "O5": [4.07, 4.67, -1.02], "O6": [5.89, 1.01, 13.85], "O7": [7.04, 0.99, 6.75], "O8": [-0.24, 8.2, -0.15], "O11": [11.98, 4.24, -0.66], "O14": [6.2, 3.7, 13.75], "O17": [4.89, 8.49, 5.06], "O19": [-0.49, 6.56, 5.94], "O21": [5.91, 5.83, 10.23], "O22": [7.76, 1.04, 2.0], "O23": [1.01, 3.15, 12.81], "O24": [0.62, 9.72, 10.19], "O25": [-3.83, 6.57, 9.69], "O27": [7.14, 4.64, 8.07], "O28": [2.92, 0.43, 8.99], "O33": [3.35, 3.1, 9.48], "O35": [-1.08, 6.75, 11.58], "O40": [10.64, 0.39, 14.01], "O41": [6.73, 9.13, 7.15], "O42": [3.16, 7.6, 6.97], "O43": [6.5, 10.59, 12.88], "O46": [0.68, 8.55, 7.45], "O47": [8.19, 1.45, 9.29], "O49": [2.81, -0.17, 13.31], "O50": [-1.49, 7.93, 9.23], "O51": [8.46, 9.36, 11.64], "O53": [10.3, 0.6, 11.23], "O54": [10.54, 3.73, 11.0], "O55": [5.03, 8.0, 8.92], "O57": [3.62, 9.63, 12.49], "O58": [5.48, 1.28, 9.13], "O59": [8.61, 7.87, 13.98], "O61": [8.41, 1.48, 12.51], "O63": [0.81, 3.23, 8.54], "O65": [1.21, 5.88, 7.98], "O66": [1.83, 1.83, 0.45], "O67": [0.24, -0.67, 9.04], "O68": [5.06, 2.35, 11.61], "O69": [2.52, 1.49, 11.43], "O70": [-0.06, 0.63, 12.19], "O71": [8.58, 5.97, 6.34], "O73": [8.34, 6.59, 11.06], "O75": [3.22, 9.82, 3.35], "O76": [7.56, 7.96, 4.98], "O77": [8.14, 3.28, 5.8], "O78": [7.84, 3.94, 10.6], "O80": [11.88, 3.62, 8.51], "O81": [4.47, 10.09, 7.3], "W83": [5.01, 2.59, 13.36], "W85": [-2.1, 6.24, 13.2], "W86": [4.75, 8.31, 6.89], "W87": [11.26, 4.87, 9.45], "W89": [1.08, 6.92, 6.38], "W90": [7.11, 0.34, 0.62], "W91": [1.31, 1.35, 12.84], "W93": [9.16, 7.75, 12.38], "W94": [9.58, -0.06, 12.79], "W97": [1.64, 9.24, 3.43], "W101": [2.01, 4.37, 8.79], "W103": [2.11, 4.79, 12.44], "W105": [-0.34, 9.26, 8.75], "W107": [6.97, 0.47, 8.34], "Zr108": [9.1, 2.22, 10.9]}}, {"charge": "−1", "unpaired_electrons": 1, "carriers": "on or beside the defect", "formation_energy_in_r2scan_ev": 0.72, "correction_included_in_hse06_ev": -0.02, "bonds_of_the_added_Zr": "O at 1.88, O at 1.99, O at 2.04, O at 2.05, O at 2.27 Å", "atoms_with_most_spin": [{"atom": "O53", "spin": 0.78, "from_the_added_atom_angstrom": 2.3, "bonds": "W at 1.96, Zr at 2.27 Å"}, {"atom": "O1", "spin": 0.21, "from_the_added_atom_angstrom": 3.3, "bonds": "W at 1.81, W at 2.21 Å"}], "other_minima": [{"uncorrected_energy_over_this_in_hse06_ev": 0.3, "unpaired_electrons": 1, "carriers": "some trapped elsewhere in the film"}, {"uncorrected_energy_over_this_in_hse06_ev": 0.32, "unpaired_electrons": 1}, {"uncorrected_energy_over_this_in_hse06_ev": 0.43, "unpaired_electrons": 1}], "unpaired_electrons_tried_in_either_method": [1], "starts": {"HSE06": 5, "r²SCAN": 16}, "largest_force_ev_per_angstrom": 0.043, "relaxed_positions_of_atoms_that_moved_over_0.15_angstrom": {"O1": [8.84, -0.97, 10.26], "O2": [1.44, 8.32, 4.84], "O4": [10.96, 7.59, 11.28], "O5": [3.8, 4.56, -1.14], "O7": [9.69, -0.2, 7.56], "O9": [2.18, 5.9, 5.58], "O10": [-0.89, 13.12, 3.84], "O12": [2.8, 1.27, 6.16], "O14": [5.95, 3.65, 13.58], "O15": [7.95, 6.84, 8.61], "O16": [6.87, 5.07, 4.62], "O17": [5.23, 8.36, 4.91], "O19": [-0.4, 6.69, 6.01], "O23": [0.59, 3.48, 12.81], "O26": [6.35, 6.95, 2.62], "O27": [7.09, 4.43, 8.23], "O28": [2.59, 0.1, 9.23], "O33": [2.87, 2.96, 9.54], "O34": [4.44, 5.77, 4.4], "O39": [2.91, 3.36, 4.47], "O40": [10.45, 0.35, 13.44], "O41": [7.09, 8.77, 7.16], "O42": [3.33, 8.02, 6.86], "O43": [6.45, 10.41, 12.56], "O47": [8.08, 1.31, 9.05], "O48": [0.56, 10.76, 3.39], "O51": [8.6, 9.14, 11.5], "O52": [9.84, 7.96, 6.81], "O53": [10.37, 0.55, 10.83], "O55": [5.09, 8.0, 8.84], "O58": [4.95, 1.37, 8.87], "O59": [9.8, 8.21, 13.75], "O61": [8.21, 1.15, 12.01], "O63": [0.5, 3.59, 8.44], "O67": [0.01, -0.43, 9.27], "O69": [2.1, 1.42, 11.64], "O70": [-0.54, 0.89, 12.39], "O71": [8.52, 5.52, 6.44], "O75": [3.23, 9.88, 3.31], "O76": [7.78, 7.53, 4.93], "O77": [7.77, 2.8, 6.1], "O78": [7.77, 3.9, 10.66], "O79": [5.16, 3.95, 6.16], "O80": [11.87, 4.03, 8.37], "O81": [5.22, 10.2, 7.08], "W84": [8.28, 7.35, 6.79], "W86": [5.05, 8.32, 6.74], "W88": [2.18, 1.44, 4.58], "W90": [7.14, 0.3, 0.38], "W93": [9.51, 7.61, 12.18], "W94": [9.43, -0.35, 12.3], "W98": [6.21, 6.76, 4.28], "W99": [7.06, 4.28, 6.42], "W107": [8.38, -0.42, 8.59], "Zr108": [8.9, 2.27, 10.67]}}, {"charge": "−2", "unpaired_electrons": 0, "lowest_of_the_charges_tried_at_fermi_levels": "above 2.13 eV and below 3.32 eV", "formation_energy_in_r2scan_ev": 1.47, "correction_included_in_hse06_ev": 0.11, "bonds_of_the_added_Zr": "O at 1.88, O at 2.06, O at 2.06, O at 2.07, O at 2.08 Å", "other_minima": [{"uncorrected_energy_over_this_in_hse06_ev": 0.19, "unpaired_electrons": 0}], "unpaired_electrons_tried_in_either_method": [0, 2], "starts": {"HSE06": 4, "r²SCAN": 14}, "largest_force_ev_per_angstrom": 0.011, "relaxed_positions_of_atoms_that_moved_over_0.15_angstrom": {"O1": [8.48, -1.08, 10.37], "O2": [1.41, 8.32, 4.84], "O4": [10.97, 7.55, 11.18], "O5": [3.81, 4.56, -1.13], "O7": [9.8, -0.32, 7.97], "O10": [-0.94, 13.1, 3.74], "O11": [12.07, 4.56, -0.15], "O12": [2.71, 1.25, 6.13], "O14": [5.97, 3.64, 13.6], "O15": [7.9, 6.84, 8.57], "O16": [6.8, 5.04, 4.59], "O17": [5.15, 8.33, 4.89], "O19": [-0.43, 6.73, 6.04], "O23": [0.6, 3.48, 12.83], "O26": [6.26, 6.94, 2.6], "O27": [7.04, 4.44, 8.21], "O28": [2.59, 0.1, 9.25], "O33": [2.84, 2.95, 9.55], "O34": [4.37, 5.75, 4.39], "O35": [-1.12, 6.47, 11.65], "O39": [2.85, 3.34, 4.46], "O40": [10.43, 0.28, 13.64], "O41": [7.02, 8.76, 7.08], "O42": [3.27, 7.96, 6.85], "O43": [6.45, 10.39, 12.5], "O47": [8.01, 1.28, 9.13], "O48": [0.51, 10.73, 3.36], "O51": [8.68, 9.21, 11.38], "O52": [9.78, 7.96, 6.78], "O53": [10.39, 0.68, 10.96], "O55": [5.07, 7.92, 8.81], "O56": [5.83, 6.62, 6.58], "O58": [4.94, 1.39, 8.86], "O59": [9.87, 8.32, 13.65], "O61": [8.26, 1.23, 12.11], "O63": [0.46, 3.59, 8.47], "O67": [0.02, -0.43, 9.25], "O69": [2.12, 1.41, 11.66], "O70": [-0.52, 0.86, 12.42], "O71": [8.47, 5.52, 6.4], "O75": [3.2, 9.91, 3.34], "O76": [7.72, 7.51, 4.88], "O77": [7.71, 2.8, 6.09], "O78": [7.84, 3.91, 10.6], "O79": [5.09, 3.94, 6.15], "O80": [11.86, 4.06, 8.44], "O81": [5.12, 10.13, 7.11], "W82": [3.51, 4.61, 5.49], "W84": [8.22, 7.34, 6.76], "W85": [-2.22, 6.12, 13.31], "W86": [4.99, 8.31, 6.72], "W88": [2.13, 1.41, 4.54], "W90": [7.21, 0.27, 0.32], "W91": [0.89, 1.68, 12.89], "W93": [9.53, 7.7, 12.1], "W94": [9.56, -0.23, 12.3], "W98": [6.16, 6.74, 4.27], "W99": [7.0, 4.29, 6.41], "W107": [8.3, -0.48, 8.74], "Zr108": [9.0, 2.2, 10.68]}}, {"charge": "−3", "unpaired_electrons": 1, "carriers": "some trapped elsewhere in the film", "lowest_of_the_charges_tried_at_fermi_levels": "above 3.32 eV", "formation_energy_in_r2scan_ev": 4.22, "correction_included_in_hse06_ev": 0.05, "bonds_of_the_added_Zr": "O at 1.89, O at 2.05, O at 2.06, O at 2.06, O at 2.09 Å", "atoms_with_most_spin": [{"atom": "W101", "spin": 0.63, "from_the_added_atom_angstrom": 6.7, "bonds": "O at 1.68, O at 1.95, O at 1.97, O at 2.03, O at 2.06, O at 2.15 Å"}], "other_minima": [{"uncorrected_energy_over_this_in_hse06_ev": 0.12, "unpaired_electrons": 1}, {"uncorrected_energy_over_this_in_hse06_ev": 0.24, "unpaired_electrons": 1}], "unpaired_electrons_tried_in_either_method": [1], "starts": {"HSE06": 3, "r²SCAN": 11}, "largest_force_ev_per_angstrom": 0.033, "relaxed_positions_of_atoms_that_moved_over_0.15_angstrom": {"O1": [8.48, -1.05, 10.36], "O2": [1.44, 8.4, 4.82], "O4": [10.97, 7.57, 11.24], "O5": [3.86, 4.56, -1.1], "O7": [9.78, -0.3, 7.94], "O9": [2.11, 5.92, 5.45], "O10": [-0.98, 13.12, 3.67], "O11": [12.06, 4.57, -0.17], "O12": [2.61, 1.25, 6.14], "O14": [6.0, 3.61, 13.66], "O15": [7.89, 6.86, 8.56], "O16": [6.85, 5.07, 4.56], "O17": [5.16, 8.37, 4.88], "O22": [8.01, 1.08, 1.54], "O23": [0.64, 3.46, 12.96], "O26": [6.25, 6.95, 2.59], "O27": [7.06, 4.45, 8.19], "O28": [2.64, 0.11, 9.26], "O29": [3.18, 1.42, 2.84], "O31": [1.43, 4.85, 10.81], "O33": [2.88, 2.92, 9.52], "O34": [4.4, 5.78, 4.4], "O35": [-1.1, 6.51, 11.65], "O39": [2.84, 3.34, 4.46], "O40": [10.43, 0.28, 13.63], "O41": [7.01, 8.78, 7.1], "O42": [3.27, 7.97, 6.83], "O43": [6.46, 10.39, 12.46], "O47": [8.02, 1.31, 9.11], "O48": [0.5, 10.76, 3.33], "O51": [8.7, 9.23, 11.34], "O52": [9.77, 8.0, 6.75], "O53": [10.4, 0.69, 10.95], "O55": [5.05, 7.92, 8.8], "O56": [5.84, 6.64, 6.58], "O58": [5.02, 1.4, 8.9], "O59": [9.73, 8.29, 13.67], "O61": [8.27, 1.25, 12.11], "O63": [0.4, 3.62, 8.52], "O66": [1.97, 1.88, 0.41], "O67": [0.05, -0.43, 9.21], "O69": [2.15, 1.42, 11.7], "O70": [-0.5, 0.87, 12.45], "O71": [8.47, 5.54, 6.39], "O75": [3.21, 9.97, 3.29], "O76": [7.7, 7.54, 4.88], "O77": [7.72, 2.81, 6.06], "O78": [7.87, 3.93, 10.57], "O79": [5.13, 3.97, 6.11], "O80": [11.84, 4.1, 8.43], "O81": [5.12, 10.16, 7.1], "W82": [3.48, 4.62, 5.51], "W84": [8.21, 7.37, 6.73], "W85": [-2.21, 6.13, 13.29], "W86": [5.0, 8.32, 6.7], "W88": [2.1, 1.44, 4.53], "W90": [7.22, 0.26, 0.3], "W91": [0.92, 1.66, 12.94], "W93": [9.48, 7.7, 12.09], "W94": [9.57, -0.21, 12.28], "W96": [3.69, 1.09, 1.13], "W98": [6.13, 6.73, 4.25], "W99": [7.0, 4.3, 6.38], "W107": [8.29, -0.46, 8.72], "Zr108": [9.01, 2.23, 10.67]}}]}